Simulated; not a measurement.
{"pair": "In–I", "atomic_numbers": [49, 53], "series": ["Short-range repulsion between In and another atom", "Short-range repulsion between I and another atom"], "about": "The energy of two neutral atoms as they're pushed together, over that of the separate atoms in the same method. It sets how an ion scatters and slows in plasma etching, sputtering and implantation. Each value is that of the lowest electronic state found with the nuclei at rest. A real collision can be too fast to stay in that state, and can eject electrons, and in a solid the neighbours change the last few eV.", "method": "All-electron calculations in PySCF, spin-unrestricted, with scalar relativity (spin-free X2C), Gaussian nuclei, density fitting and no spin–orbit coupling. The basis is Dyall's uncontracted all-electron triple-zeta one, to which we added even-tempered diffuse functions, and d and f functions in its gaps. It has no counterpoise correction. Of the functionals, r²SCAN is the main one, and only ωB97M-V has a term for dispersion.", "search": "At each distance r²SCAN searched the spins and the numbers of filled σ, π, δ and φ orbitals, in the like double-zeta basis, with real orbitals and the symmetry C2v. It moved one electron at a time, tried the neighbouring distances' configurations and orbitals, and tried opposite spins on the two atoms. The other methods ranked up to twelve of its configurations within 2 eV of its lowest, in that basis. Its own lowest few and each of theirs were then run in the triple-zeta basis, where each method gives its lowest. They all start from r²SCAN's orbitals, so they can miss a state that it puts higher or lacks, as where Hartree–Fock would part the two spins further, or slide into another of the same symmetry. No solution's stability was tested, so one may be a saddle point, and too high. For each free atom, up to eight within 2 eV were run in every method. A d-block atom was also run from every high-spin filling of its s and d orbitals, and of their hybrids. Under about 100 eV, Hartree–Fock then made a like search of its own for the pair, and gives the lower of its two results. MP2 and CCSD(T) weren't run on that search's states.", "correlated_methods": "CCSD(T) is unrestricted MP2 in the triple-zeta basis, plus the difference between CCSD(T) and MP2 in the double-zeta one, without its highest empty orbitals. For the pair it's the lowest over the configurations that are lowest in r²SCAN, ωB97M-V or MP2. A run with an amplitude over 0.6 has broken down, and isn't counted, for the pair or for an atom. CCSD(T) also needs the same Hartree–Fock determinant in both bases. So under 100 eV it isn't given where a jump in the difference between their MP2 correlation energies suggests otherwise, as at about 0.2% of points. MP2 and CCSD(T) correlate the outer 30 of the 102 electrons, and are given only at distances where a gap still lies between those and the rest. In MP2 tests of four heavy pairs that freeze shallow shells, that raised the repulsion by up to 4% at 20 to 110 eV, and by up to 16% at a few eV.", "formulas": "ZBL, Kr–C and Molière aren't calculations of this pair. They're the general screened Coulomb formulas that simulators of sputtering and implantation use, with the last two on Firsov's screening length, as in SDTrimSP's manual (Mutzke et al., report IPP 2019-02).", "numerical_checks": "A sample of 89 pairs was searched again, about twice as widely. Atoms with open d shells are the hardest to search, and there is one such atom in 39 of those pairs, and two in 14. Of the sample's 1845 distances, the second search was over 0.05 eV lower at 5 (at worst by 0.08 eV, for Mg–La at 2.2 Å, or 4% of its energy of 2.11 eV), and the first at 4 (at worst by 0.12 eV, for Br–Zr at 2 Å, or 7.1% of its energy of -1.67 eV). At 24 test geometries of 12 pairs, a much finer grid, exact integrals on the same density, and dropping fewer nearly dependent functions each moved r²SCAN's repulsion by at most 0.004 eV, and at most 0.7%.", "lab_check": "This sort of pair hasn't been checked against measurements, which we have only for pairs of noble gases. Pairs of noble gases missed our check against 26 curves of 14 pairs, which were fitted to the scattering of fast beams between 1954 and 1974, and mostly come from one review (Leonas, Sov. Phys. Usp. 15, 266 (1973)). At the middles of those curves, from 0.4 to 78 eV, r²SCAN's closest approach is off by a mean 5.4% (the mark was 5%, the signed mean is +3.7% and the worst 13%), CCSD(T)'s by 5.4% and the ZBL formula's by 9.7%. In its changes between pairs, of a mean 0.61 Å, r²SCAN is off by 21% (the mark was a third), with the right sign in 219 of the 222 over 0.1 Å.", "free_atoms_in_r²SCAN": {"In": {"spin": 1, "highest_filled_level_eV": -3.06}, "I": {"spin": 1, "highest_filled_level_eV": -7.0}}, "energies_eV": [{"distance_Å": 0.35, "r²SCAN": 9487.1, "LDA": 9460.1, "PBE0": 9481.0, "ωB97M-V": 9486.8, "Hartree–Fock": 9502.2, "ZBL": 9882.1, "Kr–C": 9094.6, "Molière": 10298.4}, {"distance_Å": 0.4, "r²SCAN": 6625.6, "LDA": 6603.6, "PBE0": 6621.7, "ωB97M-V": 6626.4, "Hartree–Fock": 6641.4, "ZBL": 6810.7, "Kr–C": 6222.6, "Molière": 7369.4}, {"distance_Å": 0.45, "r²SCAN": 4810.7, "LDA": 4790.6, "PBE0": 4808.0, "ωB97M-V": 4812.2, "Hartree–Fock": 4830.3, "ZBL": 4826.6, "Kr–C": 4372.0, "Molière": 5386.1}, {"distance_Å": 0.5, "r²SCAN": 3568.6, "LDA": 3549.8, "PBE0": 3566.3, "ωB97M-V": 3570.5, "Hartree–Fock": 3590.5, "ZBL": 3498.6, "Kr–C": 3140.1, "Molière": 3998.3}, {"distance_Å": 0.6, "r²SCAN": 2021.1, "LDA": 2006.8, "PBE0": 2019.9, "ωB97M-V": 2023.6, "Hartree–Fock": 2040.6, "ZBL": 1937.5, "Kr–C": 1706.9, "Molière": 2277.1}, {"distance_Å": 0.7, "r²SCAN": 1183.7, "LDA": 1173.0, "PBE0": 1183.4, "ωB97M-V": 1186.5, "Hartree–Fock": 1200.0, "ZBL": 1131.0, "Kr–C": 978.5, "Molière": 1337.3}, {"distance_Å": 0.8, "r²SCAN": 741.4, "LDA": 732.4, "PBE0": 741.3, "ωB97M-V": 743.9, "Hartree–Fock": 755.6, "MP2": 746.7, "CCSD(T)": 748.6, "ZBL": 686.6, "Kr–C": 582.9, "Molière": 802.4}, {"distance_Å": 0.9, "r²SCAN": 473.6, "LDA": 466.4, "PBE0": 473.3, "ωB97M-V": 475.3, "Hartree–Fock": 484.9, "MP2": 475.9, "CCSD(T)": 478.1, "ZBL": 430.0, "Kr–C": 357.0, "Molière": 489.2}, {"distance_Å": 1.0, "r²SCAN": 300.4, "LDA": 294.9, "PBE0": 300.0, "ωB97M-V": 301.4, "Hartree–Fock": 307.9, "MP2": 301.2, "CCSD(T)": 302.8, "ZBL": 276.4, "Kr–C": 223.2, "Molière": 302.0}, {"distance_Å": 1.1, "r²SCAN": 191.9, "LDA": 187.7, "PBE0": 191.6, "ωB97M-V": 192.5, "Hartree–Fock": 197.1, "MP2": 191.8, "CCSD(T)": 193.1, "ZBL": 181.7, "Kr–C": 141.7, "Molière": 188.3}, {"distance_Å": 1.2, "r²SCAN": 124.4, "LDA": 121.1, "PBE0": 124.2, "ωB97M-V": 124.8, "Hartree–Fock": 128.3, "MP2": 123.8, "CCSD(T)": 124.9, "ZBL": 121.9, "Kr–C": 91.04, "Molière": 118.4}, {"distance_Å": 1.3, "r²SCAN": 81.84, "LDA": 79.14, "PBE0": 81.72, "ωB97M-V": 82.18, "Hartree–Fock": 85.01, "MP2": 81.05, "CCSD(T)": 82.03, "ZBL": 83.35, "Kr–C": 59.03, "Molière": 74.99}, {"distance_Å": 1.4, "r²SCAN": 54.42, "LDA": 52.13, "PBE0": 54.35, "ωB97M-V": 54.68, "Hartree–Fock": 57.16, "MP2": 53.58, "CCSD(T)": 54.48, "ZBL": 57.93, "Kr–C": 38.56, "Molière": 47.77}, {"distance_Å": 1.5, "r²SCAN": 36.24, "LDA": 34.25, "PBE0": 36.2, "ωB97M-V": 36.44, "Hartree–Fock": 38.7, "MP2": 35.44, "CCSD(T)": 36.26, "ZBL": 40.89, "Kr–C": 25.34, "Molière": 30.58}, {"distance_Å": 1.6, "r²SCAN": 23.88, "LDA": 22.13, "PBE0": 23.86, "ωB97M-V": 24.04, "Hartree–Fock": 26.12, "MP2": 23.16, "CCSD(T)": 23.91, "ZBL": 29.26, "Kr–C": 16.73, "Molière": 19.67}, {"distance_Å": 1.8, "r²SCAN": 9.328, "LDA": 7.954, "PBE0": 9.329, "ωB97M-V": 9.429, "Hartree–Fock": 11.2, "MP2": 8.778, "CCSD(T)": 9.383, "ZBL": 15.53, "Kr–C": 7.389, "Molière": 8.227}, {"distance_Å": 2.0, "r²SCAN": 2.143, "LDA": 1.066, "PBE0": 2.167, "ωB97M-V": 2.23, "Hartree–Fock": 3.729, "MP2": 1.755, "CCSD(T)": 2.229, "ZBL": 8.571, "Kr–C": 3.306, "Molière": 3.484}, {"distance_Å": 2.2, "r²SCAN": -1.358, "LDA": -2.22, "PBE0": -1.317, "ωB97M-V": -1.26, "Hartree–Fock": 0.025, "MP2": -1.621, "CCSD(T)": -1.248, "ZBL": 4.873, "Kr–C": 1.494, "Molière": 1.491}, {"distance_Å": 2.4, "r²SCAN": -2.965, "LDA": -3.681, "PBE0": -2.914, "ωB97M-V": -2.847, "Hartree–Fock": -1.715, "MP2": -3.14, "CCSD(T)": -2.838, "ZBL": 2.834, "Kr–C": 0.681, "Molière": 0.643}], "closest_approach": {"about": "The turning point of a head-on collision with that energy in the centre-of-mass frame, by interpolating each method's energies.", "values": [{"energy_eV": 1, "distance_Å": {"r²SCAN": 2.051, "LDA": 2.003, "PBE0": 2.052, "ωB97M-V": 2.055, "Hartree–Fock": 2.131, "MP2": 2.034, "CCSD(T)": 2.055, "ZBL": 2.801, "Kr–C": 2.302, "Molière": 2.295}, "formulas'_errors_in_%_of_r²SCAN's_distance": {"ZBL": 36.6, "Kr–C": 12.3, "Molière": 11.9}, "of_the_methods_but_Hartree–Fock": {"spread_in_%_of_r²SCAN's_distance": 2.6, "against_ZBL": "all stop the atoms closer together"}}, {"energy_eV": 3, "distance_Å": {"r²SCAN": 1.967, "LDA": 1.927, "PBE0": 1.968, "ωB97M-V": 1.97, "Hartree–Fock": 2.03, "MP2": 1.952, "CCSD(T)": 1.97, "ZBL": 2.379, "Kr–C": 2.024, "Molière": 2.035}, "formulas'_errors_in_%_of_r²SCAN's_distance": {"ZBL": 20.9, "Kr–C": 2.9, "Molière": 3.5}, "of_the_methods_but_Hartree–Fock": {"spread_in_%_of_r²SCAN's_distance": 2.2, "against_ZBL": "all stop the atoms closer together"}}, {"energy_eV": 10, "distance_Å": {"r²SCAN": 1.787, "LDA": 1.76, "PBE0": 1.787, "ωB97M-V": 1.789, "Hartree–Fock": 1.824, "MP2": 1.776, "CCSD(T)": 1.788, "ZBL": 1.947, "Kr–C": 1.726, "Molière": 1.755}, "formulas'_errors_in_%_of_r²SCAN's_distance": {"ZBL": 9.0, "Kr–C": -3.4, "Molière": -1.8}, "of_the_methods_but_Hartree–Fock": {"spread_in_%_of_r²SCAN's_distance": 1.6, "against_ZBL": "all stop the atoms closer together"}}, {"energy_eV": 30, "distance_Å": {"r²SCAN": 1.546, "LDA": 1.531, "PBE0": 1.546, "ωB97M-V": 1.547, "Hartree–Fock": 1.565, "MP2": 1.54, "CCSD(T)": 1.546, "ZBL": 1.592, "Kr–C": 1.46, "Molière": 1.504}, "formulas'_errors_in_%_of_r²SCAN's_distance": {"ZBL": 3.0, "Kr–C": -5.6, "Molière": -2.7}, "of_the_methods_but_Hartree–Fock": {"spread_in_%_of_r²SCAN's_distance": 1.1, "against_ZBL": "all stop the atoms closer together"}}, {"energy_eV": 100, "distance_Å": {"r²SCAN": 1.252, "LDA": 1.245, "PBE0": 1.251, "ωB97M-V": 1.253, "Hartree–Fock": 1.26, "MP2": 1.25, "CCSD(T)": 1.252, "ZBL": 1.252, "Kr–C": 1.179, "Molière": 1.237}, "formulas'_errors_in_%_of_r²SCAN's_distance": {"ZBL": 0.0, "Kr–C": -5.8, "Molière": -1.2}, "of_the_methods_but_Hartree–Fock": {"spread_in_%_of_r²SCAN's_distance": 0.6, "against_ZBL": "they disagree on the sign"}}, {"energy_eV": 300, "distance_Å": {"r²SCAN": 1.0, "LDA": 0.996, "PBE0": 1.0, "ωB97M-V": 1.001, "Hartree–Fock": 1.006, "MP2": 1.001, "CCSD(T)": 1.002, "ZBL": 0.981, "Kr–C": 0.937, "Molière": 1.001}, "formulas'_errors_in_%_of_r²SCAN's_distance": {"ZBL": -1.9, "Kr–C": -6.4, "Molière": 0.1}, "of_the_methods_but_Hartree–Fock": {"spread_in_%_of_r²SCAN's_distance": 0.6, "against_ZBL": "all stop the atoms farther apart"}}, {"energy_eV": 1000, "distance_Å": {"r²SCAN": 0.735, "LDA": 0.733, "PBE0": 0.735, "ωB97M-V": 0.736, "Hartree–Fock": 0.738, "ZBL": 0.724, "Kr–C": 0.696, "Molière": 0.756}, "formulas'_errors_in_%_of_r²SCAN's_distance": {"ZBL": -1.5, "Kr–C": -5.3, "Molière": 2.9}, "of_the_methods_but_Hartree–Fock": {"spread_in_%_of_r²SCAN's_distance": 0.4, "against_ZBL": "all stop the atoms farther apart"}}, {"energy_eV": 3000, "distance_Å": {"r²SCAN": 0.53, "LDA": 0.529, "PBE0": 0.53, "ωB97M-V": 0.53, "Hartree–Fock": 0.531, "ZBL": 0.525, "Kr–C": 0.507, "Molière": 0.55}, "formulas'_errors_in_%_of_r²SCAN's_distance": {"ZBL": -0.9, "Kr–C": -4.3, "Molière": 3.9}, "of_the_methods_but_Hartree–Fock": {"spread_in_%_of_r²SCAN's_distance": 0.2, "against_ZBL": "all stop the atoms farther apart"}}]}, "momentum_transfer_cross_section": {"about": "The classical scattering integral of 1 − cos θ over the impact area, at that energy in the centre-of-mass frame, by our own quadrature. A calculated curve counts only where it's positive, so the pair's attraction is left out. The nuclear stopping is the energy that the moving atom loses to one at rest, integrated over the impact area, and so is that area times half its loss in a head-on collision. It's for the elements' mean masses, and leaves out electronic stopping.", "values": [{"energy_eV": 100, "area_Å²": {"r²SCAN": 5.66, "LDA": 5.59, "PBE0": 5.66, "ωB97M-V": 5.67, "Hartree–Fock": 5.75, "MP2": 5.64, "CCSD(T)": 5.66, "ZBL": 5.67, "Kr–C": 4.96, "Molière": 5.4}, "formulas'_errors_in_%_of_r²SCAN's_area": {"ZBL": 0.2, "Kr–C": -12.3, "Molière": -4.7}, "nuclear_stopping": {"In on I": {"energy_in_the_laboratory_eV": 190, "eV_Å²": {"r²SCAN": 538.0, "ZBL": 539.0}}, "I on In": {"energy_in_the_laboratory_eV": 211, "eV_Å²": {"r²SCAN": 594.0, "ZBL": 596.0}}}}, {"energy_eV": 300, "area_Å²": {"r²SCAN": 3.67, "LDA": 3.64, "PBE0": 3.67, "ωB97M-V": 3.67, "Hartree–Fock": 3.71, "MP2": 3.67, "CCSD(T)": 3.68, "ZBL": 3.55, "Kr–C": 3.22, "Molière": 3.63}, "formulas'_errors_in_%_of_r²SCAN's_area": {"ZBL": -3.2, "Kr–C": -12.2, "Molière": -1.1}, "nuclear_stopping": {"In on I": {"energy_in_the_laboratory_eV": 571, "eV_Å²": {"r²SCAN": 1050.0, "ZBL": 1010.0}}, "I on In": {"energy_in_the_laboratory_eV": 632, "eV_Å²": {"r²SCAN": 1160.0, "ZBL": 1120.0}}}}, {"energy_eV": 1000, "area_Å²": {"r²SCAN": 2.09, "LDA": 2.08, "PBE0": 2.09, "ωB97M-V": 2.1, "Hartree–Fock": 2.11, "ZBL": 2.0, "Kr–C": 1.84, "Molière": 2.16}, "formulas'_errors_in_%_of_r²SCAN's_area": {"ZBL": -4.5, "Kr–C": -11.9, "Molière": 3.1}, "nuclear_stopping": {"In on I": {"energy_in_the_laboratory_eV": 1905, "eV_Å²": {"r²SCAN": 1990.0, "ZBL": 1900.0}}, "I on In": {"energy_in_the_laboratory_eV": 2105, "eV_Å²": {"r²SCAN": 2200.0, "ZBL": 2100.0}}}}, {"energy_eV": 3000, "area_Å²": {"r²SCAN": 1.12, "LDA": 1.12, "PBE0": 1.12, "ωB97M-V": 1.12, "Hartree–Fock": 1.13, "ZBL": 1.09, "Kr–C": 1.02, "Molière": 1.2}, "formulas'_errors_in_%_of_r²SCAN's_area": {"ZBL": -2.7, "Kr–C": -9.5, "Molière": 7.4}, "nuclear_stopping": {"In on I": {"energy_in_the_laboratory_eV": 5714, "eV_Å²": {"r²SCAN": 3200.0, "ZBL": 3110.0}}, "I on In": {"energy_in_the_laboratory_eV": 6316, "eV_Å²": {"r²SCAN": 3530.0, "ZBL": 3440.0}}}}]}, "electronic_states": {"about": "In r²SCAN. The screening is the energy as a share of the bare nuclei's repulsion. The spin is the excess of electrons with one spin over those with the other, or 2S. Where S² is well over S(S + 1), the determinant mixes several spin states, and its spin needn't be the true ground state's. Other methods' spins are given where their lowest configuration's differs. A dipole is positive if the second atom's end is. The next configuration's energy is over the lowest's, and is given only where one that was run lies within 1 eV. It has to differ in its numbers of σ, π, δ or φ electrons, or of doubly filled orbitals.", "values": [{"distance_Å": 0.35, "screening": 0.0888, "electrons": "38 σ, 40 π, 20 δ, 4 φ", "spin": 0, "S²": 0.0, "highest_filled_level_eV": -6.28, "dipole_D": 0.04, "starts_tried": 4}, {"distance_Å": 0.4, "screening": 0.0709, "electrons": "38 σ, 40 π, 20 δ, 4 φ", "spin": 0, "S²": 0.0, "highest_filled_level_eV": -6.22, "dipole_D": 0.25, "starts_tried": 5}, {"distance_Å": 0.45, "screening": 0.0579, "electrons": "38 σ, 40 π, 20 δ, 4 φ", "spin": 0, "S²": 0.0, "highest_filled_level_eV": -5.39, "dipole_D": 1.3, "starts_tried": 7}, {"distance_Å": 0.5, "screening": 0.0477, "electrons": "38 σ, 40 π, 20 δ, 4 φ", "spin": 0, "S²": 0.0, "highest_filled_level_eV": -5.17, "dipole_D": 2.08, "starts_tried": 16}, {"distance_Å": 0.6, "screening": 0.0324, "electrons": "38 σ, 43 π, 20 δ, 1 φ", "spin": 4, "S²": 6.01, "highest_filled_level_eV": -4.87, "dipole_D": -0.24, "spin_in_other_methods": {"LDA": 2}, "next_configuration_eV": 0.72, "starts_tried": 28}, {"distance_Å": 0.7, "screening": 0.0222, "electrons": "39 σ, 45 π, 18 δ", "spin": 4, "S²": 6.01, "highest_filled_level_eV": -3.62, "dipole_D": 0.94, "next_configuration_eV": 0.7, "starts_tried": 28}, {"distance_Å": 0.8, "screening": 0.0159, "electrons": "40 σ, 46 π, 16 δ", "spin": 2, "S²": 2.16, "highest_filled_level_eV": -3.14, "dipole_D": -0.59, "next_configuration_eV": 0.0, "starts_tried": 26}, {"distance_Å": 0.9, "screening": 0.0114, "electrons": "42 σ, 44 π, 16 δ", "spin": 0, "S²": 0.0, "highest_filled_level_eV": -2.63, "dipole_D": 0.1, "next_configuration_eV": 0.52, "starts_tried": 16}, {"distance_Å": 1.0, "screening": 0.00803, "electrons": "42 σ, 44 π, 16 δ", "spin": 0, "S²": 0.0, "highest_filled_level_eV": -2.88, "dipole_D": 1.45, "starts_tried": 14}, {"distance_Å": 1.1, "screening": 0.00564, "electrons": "42 σ, 44 π, 16 δ", "spin": 0, "S²": 0.0, "highest_filled_level_eV": -3.25, "dipole_D": 2.15, "starts_tried": 8}, {"distance_Å": 1.2, "screening": 0.00399, "electrons": "42 σ, 44 π, 16 δ", "spin": 0, "S²": 0.0, "highest_filled_level_eV": -3.56, "dipole_D": 2.44, "starts_tried": 8}, {"distance_Å": 1.3, "screening": 0.00285, "electrons": "42 σ, 44 π, 16 δ", "spin": 0, "S²": 0.0, "highest_filled_level_eV": -3.79, "dipole_D": 2.54, "starts_tried": 8}, {"distance_Å": 1.4, "screening": 0.00204, "electrons": "42 σ, 44 π, 16 δ", "spin": 0, "S²": 0.0, "highest_filled_level_eV": -3.97, "dipole_D": 2.57, "starts_tried": 7}, {"distance_Å": 1.5, "screening": 0.00145, "electrons": "42 σ, 44 π, 16 δ", "spin": 0, "S²": 0.0, "highest_filled_level_eV": -4.14, "dipole_D": 2.54, "starts_tried": 7}, {"distance_Å": 1.6, "screening": 0.00102, "electrons": "42 σ, 44 π, 16 δ", "spin": 0, "S²": 0.0, "highest_filled_level_eV": -4.3, "dipole_D": 2.47, "starts_tried": 7}, {"distance_Å": 1.8, "screening": 0.000449, "electrons": "42 σ, 44 π, 16 δ", "spin": 0, "S²": 0.0, "highest_filled_level_eV": -4.63, "dipole_D": 2.1, "starts_tried": 7}, {"distance_Å": 2.0, "screening": 0.000115, "electrons": "42 σ, 44 π, 16 δ", "spin": 0, "S²": 0.0, "highest_filled_level_eV": -5.01, "dipole_D": 1.38, "starts_tried": 7}, {"distance_Å": 2.2, "screening": -7.99e-05, "electrons": "42 σ, 44 π, 16 δ", "spin": 0, "S²": 0.0, "highest_filled_level_eV": -5.4, "dipole_D": 0.36, "starts_tried": 7}, {"distance_Å": 2.4, "screening": -0.00019, "electrons": "42 σ, 44 π, 16 δ", "spin": 0, "S²": 0.0, "highest_filled_level_eV": -5.77, "dipole_D": -0.86, "starts_tried": 7}]}, "convergence_with_the_basis": [{"distance_Å": 0.5, "r²SCAN_eV": {"double_zeta": 3612.4, "triple_zeta": 3568.6, "quadruple_zeta": 3541.4}, "triple_over_quadruple_in_%": 0.8}, {"distance_Å": 1.0, "r²SCAN_eV": {"double_zeta": 305.0, "triple_zeta": 300.4, "quadruple_zeta": 299.4}, "triple_over_quadruple_in_%": 0.3}, {"distance_Å": 1.5, "r²SCAN_eV": {"double_zeta": 36.73, "triple_zeta": 36.24, "quadruple_zeta": 36.0}, "triple_over_quadruple_in_%": 0.7}, {"distance_Å": 2.0, "r²SCAN_eV": {"double_zeta": 2.192, "triple_zeta": 2.143, "quadruple_zeta": 2.105}, "triple_over_quadruple_in_%": 1.8}], "against_VASP": {"about": "How close VASP's PAW files can come. These are other runs than those above: r²SCAN without spin and with Fermi smearing of 0.3 eV, for the pair and its atoms, so that both codes treat spin and occupations alike. The values are free energies. VASP had its PBE-made files, a cubic box of 11 Å and the stated cutoff. Its error is against PySCF with all electrons, and includes those of its frozen cores, its overlapping spheres, its cutoff and its box, and that of PySCF's basis. The box's reached 3.5% in tests with Cs, at 3 eV. VASP's error is given as a percentage only where the all-electron repulsion is over 3 eV. A null is a run that didn't converge or finish, as VASP's may not where its spheres overlap far.", "values": [{"distance_Å": 1.1, "all_electrons_eV": 192.6, "VASP_eV": {"In and I at 400 eV": 113.0, "In_d and I at 400 eV": 105.2, "In_sv_GW and I_sv_GW at 900 eV": 188.8}, "error_in_%": {"In and I at 400 eV": -41.3, "In_d and I at 400 eV": -45.3, "In_sv_GW and I_sv_GW at 900 eV": -1.9}}, {"distance_Å": 1.2, "all_electrons_eV": 125.0, "VASP_eV": {"In and I at 400 eV": 90.83, "In_d and I at 400 eV": 81.87, "In_sv_GW and I_sv_GW at 900 eV": 124.9}, "error_in_%": {"In and I at 400 eV": -27.4, "In_d and I at 400 eV": -34.5, "In_sv_GW and I_sv_GW at 900 eV": -0.1}}, {"distance_Å": 1.3, "all_electrons_eV": 82.51, "VASP_eV": {"In and I at 400 eV": 71.73, "In_d and I at 400 eV": 63.69, "In_sv_GW and I_sv_GW at 900 eV": 83.81}, "error_in_%": {"In and I at 400 eV": -13.1, "In_d and I at 400 eV": -22.8, "In_sv_GW and I_sv_GW at 900 eV": 1.6}}, {"distance_Å": 1.4, "all_electrons_eV": 55.09, "VASP_eV": {"In and I at 400 eV": 55.21, "In_d and I at 400 eV": 48.36, "In_sv_GW and I_sv_GW at 900 eV": 56.06}, "error_in_%": {"In and I at 400 eV": 0.2, "In_d and I at 400 eV": -12.2, "In_sv_GW and I_sv_GW at 900 eV": 1.8}}, {"distance_Å": 1.5, "all_electrons_eV": 36.91, "VASP_eV": {"In and I at 400 eV": 40.95, "In_d and I at 400 eV": 35.09, "In_sv_GW and I_sv_GW at 900 eV": 37.24}, "error_in_%": {"In and I at 400 eV": 11.0, "In_d and I at 400 eV": -4.9, "In_sv_GW and I_sv_GW at 900 eV": 0.9}}, {"distance_Å": 1.6, "all_electrons_eV": 24.56, "VASP_eV": {"In and I at 400 eV": 28.94, "In_d and I at 400 eV": 24.2, "In_sv_GW and I_sv_GW at 900 eV": 24.55}, "error_in_%": {"In and I at 400 eV": 17.8, "In_d and I at 400 eV": -1.4, "In_sv_GW and I_sv_GW at 900 eV": 0.0}}, {"distance_Å": 1.8, "all_electrons_eV": 10.01, "VASP_eV": {"In and I at 400 eV": 12.22, "In_d and I at 400 eV": 9.926, "In_sv_GW and I_sv_GW at 900 eV": 9.905}, "error_in_%": {"In and I at 400 eV": 22.2, "In_d and I at 400 eV": -0.8, "In_sv_GW and I_sv_GW at 900 eV": -1.0}}, {"distance_Å": 2.0, "all_electrons_eV": 2.828, "VASP_eV": {"In and I at 400 eV": 3.6, "In_d and I at 400 eV": 2.748, "In_sv_GW and I_sv_GW at 900 eV": 2.767}}, {"distance_Å": 2.2, "all_electrons_eV": -0.671, "VASP_eV": {"In and I at 400 eV": -0.405, "In_d and I at 400 eV": -0.706, "In_sv_GW and I_sv_GW at 900 eV": -0.7}}, {"distance_Å": 2.4, "all_electrons_eV": -2.277, "VASP_eV": {"In and I at 400 eV": -2.184, "In_d and I at 400 eV": -2.289, "In_sv_GW and I_sv_GW at 900 eV": -2.292}}]}, "run_times": ["a free atom's levels in PySCF, in r²SCAN and then Hartree–Fock, to choose its frozen core, 2 runs (1 atoms): 3 to 10 s each on 16 vCPUs (AMD EPYC).", "all-electron runs of a free atom in PySCF: a search of its configurations in r²SCAN, and then LDA, PBE0, ωB97M-V, Hartree–Fock, MP2 and CCSD(T), 2 runs (1 atoms): 30 to 57 s each on 16 vCPUs (AMD EPYC).", "all-electron runs of the pair at each distance in PySCF: a search of its configurations in r²SCAN, and then LDA, PBE0, ωB97M-V, Hartree–Fock, MP2 and CCSD(T) (2 atoms): 4,995 s on 32 vCPUs (AMD EPYC).", "a search of the pair's configurations, in all-electron Hartree–Fock in PySCF (2 atoms): 580 s on 32 vCPUs (AMD EPYC).", "all-electron r²SCAN single points without spin in PySCF, of the pair and its atoms (2 atoms): 219 s on 16 vCPUs (AMD EPYC)."]}